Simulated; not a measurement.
{"formula": "CaF2", "space_group": "Fm-3m", "property": "the formation energy and the cohesive energy", "method": {"name": "the RPA on formation and cohesion, starting from the crystal as relaxed in r²SCAN", "program": "VASP 6.6.1", "as_run": ["VASP calculated the energy by the RPA, with exact exchange, on r²SCAN's orbitals, for the structure that r²SCAN relaxed, and moved no atom."], "by_quantity": ["formation energy, cohesive energy: RPA"], "in_general": "Exact exchange plus correlation in the random-phase approximation (RPA), on r²SCAN's orbitals, for the relaxed crystal, its elements and most free atoms, without vibrations. It takes metals and magnets. In our tests it missed 41 measured formation enthalpies by 0.05 eV per atom on average, and r²SCAN by 0.07. Twelve light insulators' cohesive energies were 0.1 to 0.4 eV per atom below the measurements in Goldzak et al. (2022). VASP gives the exchange and correlation energies. In a second check, our DFT code repeats them for the crystal and most elements, but no free atom. Our own scripts combine and extrapolate runs with several cutoffs, k-meshes, boxes and frozen cores.", "caveats": ["In our tests the RPA bound most nonmagnetic oxides and fluorides too weakly, usually by under 0.1 eV per atom, and at worst by about 0.2.", "The error is judged from the changes with the k-mesh and from tests against a second program. The cohesive energy's error also has an allowance for the free atoms, which is largest, and partly a guess, for an open d shell. Both errors leave out the RPA's own error.", "The RPA's orbitals, r²SCAN's and not PBEsol's, were chosen here partly because they matched measured energies and volumes slightly better, in tests that may have included this crystal."]}, "notes": ["VASP calculated the energy by the RPA, with exact exchange, on r²SCAN's orbitals, for the structure that r²SCAN relaxed, and moved no atom.", "The error is judged from the changes with the k-mesh and from tests against a second program. The cohesive energy's error also has an allowance for the free atoms, which is largest, and partly a guess, for an open d shell. Both errors leave out the RPA's own error. Between two forms of one formula the elements cancel, which usually leaves an error of 0.01 to 0.025 eV per atom. The calculations went as far as 125 k-points for CaF₂."], "structure": {"cell": {"a": 5.439}, "sites": [["Ca", "4a", 0, 0, 0], ["F", "8c", 0.25, 0.25, 0.25]], "relaxed_in": "r²SCAN", "starting_structure": "a measured one from the Crystallography Open Database"}, "values": {"formation_energy_by_the_RPA_in_eV_per_atom": -4.19, "cohesive_energy_by_the_RPA_in_eV_per_atom": 5.2}, "notes_on_the_results": {"notes": ["Formation energy by the RPA: −4.19 ± 0.03 eV per atom, from fcc Ca (space group Fm-3m) and F₂ molecules, whose energies were found beforehand. Solid Ca is as r²SCAN+rVV10 relaxed it.", "r²SCAN itself gives a formation energy of −4.245 eV per atom. In our tests the RPA bound most nonmagnetic oxides and fluorides too weakly, usually by under 0.1 eV per atom, and at worst by about 0.2.", "Cohesive energy by the RPA: 5.20 ± 0.05 eV per atom, from free atoms, without zero-point motion. For comparison, it gives 1.56 for fcc Ca and 0.72 for F₂ molecules, in eV per atom.", "r²SCAN itself gives a cohesive energy of 5.53 eV per atom. On the same structure as the RPA, exact exchange alone gives 4.0 eV per atom."], "on_the_method": {"uncertainty_of_the_calculation": {"formation energy": "0.03 eV per atom", "cohesive energy": "0.05 eV per atom"}}}, "run_times": {"this_calculation": ["Choice of k-meshes: 2 s on 4 vCPUs (AMD EPYC).", "VASP, r²SCAN ground state, 4 runs (3 atoms): from 10 s (5×5×5 k-mesh) to 38 s (4×4×4 k-mesh) on 16 vCPUs (AMD EPYC), summing to 78 s.", "VASP, RPA@r²SCAN total energy with its ground state (3 atoms, 4×4×4 k-mesh, 540 eV cutoff, all bands, 360 eV response cutoff): 7.0 min on 16 vCPUs (AMD EPYC).", "VASP, RPA@r²SCAN total energy at reduced cutoffs with its ground state, 2 runs (3 atoms, 400 eV cutoff, bands to 220 eV, 150 eV response cutoff): 32 s (4×4×4 k-mesh) and 47 s (5×5×5 k-mesh) on 16 vCPUs.", "Together these used 2.6 vCPU-hours."]}}